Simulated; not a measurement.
{"formula": "Cs2RbSb2Br9", "space_group": "P-3m1", "property": "electric field gradients and quadrupole couplings", "method": {"name": "r²SCAN+rVV10", "program": "dft", "known_error": "In our tests on 74 crystals, 83 quadrupole couplings of various elements lay typically 10% from the measured ones, and within 25% four times in five, though small ones can be far off."}, "notes": ["The gradients are for atoms at rest. Vzz is the tensor's principal value of largest size. A coupling is the size of eQVzz/h, for the isotope's tabulated quadrupole moment Q (Stone, IAEA, INDC(NDS)-0833, 2021). A site's number counts its element's sites in the structure's order.", "Spin–orbit coupling is left out, which can move the gradients at and beside Sb. In our tests it moved some heavy elements' by next to nothing, and Bi's in Bi₂Se₃ by over half.", "The remaining notes are on the crystal's structure and ground state.", "The gap of a halide in r²SCAN+rVV10 is typically 25 to 35% too narrow, by our tests.", "With spin–orbit coupling a gap in r²SCAN+rVV10 is usually too narrow, so it needn't be nearer the real one than the gap without."], "structure": {"cell": {"a": 7.789, "c": 9.672}, "sites": [["Cs", "2d", "1/3", "2/3", 0.3314], ["Rb", "1a", 0, 0, 0], ["Sb", "2d", "1/3", "2/3", 0.8089], ["Br", "3e", 0.5, 0, 0], ["Br", "6i", 0.1662, 0.8338, 0.6616]], "relaxed_in": "r²SCAN+rVV10", "starting_structure": "a calculated one, made by putting other elements into a structure from the Materials Project or the Crystallography Open Database and relaxing it with the learned potential PET-OMat"}, "values": {"sites": {"Cs": {"Vzz_1e21_V_per_m2": 0.38, "asymmetry": 0.0, "isotope": "133Cs", "quadrupole_coupling_size_MHz": 0.032, "highest_NQR_line_MHz": 0.007}, "Rb": {"Vzz_1e21_V_per_m2": 0.154, "asymmetry": 0.0, "isotope": "87Rb", "quadrupole_coupling_size_MHz": 0.498, "highest_NQR_line_MHz": 0.249}, "Sb": {"Vzz_1e21_V_per_m2": -3.7, "asymmetry": 0.0, "isotope": "121Sb", "quadrupole_coupling_size_MHz": 48.6, "highest_NQR_line_MHz": 14.6}, "Br1": {"Vzz_1e21_V_per_m2": 26.8, "asymmetry": 0.08, "Vzz_axis": "towards a neighbouring Sb", "isotope": "79Br", "quadrupole_coupling_size_MHz": 200, "highest_NQR_line_MHz": 100}, "Br2": {"Vzz_1e21_V_per_m2": 30.5, "asymmetry": 0.01, "Vzz_axis": "towards a neighbouring Sb", "isotope": "79Br", "quadrupole_coupling_size_MHz": 227, "highest_NQR_line_MHz": 114}}}, "ground_state": {"method": "r²SCAN+rVV10", "program": "dft", "energy_above_hull_meV_per_atom": 6, "magnetic_order": "none"}, "notes_on_the_results": {"notes": ["By Löwdin's projections, Br1's p orbital along the axis of Vzz holds 1.63 electrons, and the two across it 1.91 each on average; Br2's p orbital along the axis of Vzz holds 1.58 electrons, and the two across it 1.89 each on average. These counts move charge from anions to cations, so they compare only between sites with like neighbours, and to about 0.03 electron. In our tests such counts followed large changes of a gradient, but not always those of about 10%."]}, "run_times": {"this_property": ["r²SCAN+rVV10 single point with electric field gradients (14 atoms, 100 k-points): 33 s on 4 vCPUs (Intel Xeon).", "r²SCAN+rVV10 single point (14 atoms, 100 k-points): 39 s on 4 vCPUs (Intel Xeon).", "Together these used 4.8 vCPU-minutes."]}}